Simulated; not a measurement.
{"formula": "Er2Pd2Pb", "space_group": "P4/mbm", "property": "electric field gradients and quadrupole couplings", "method": {"name": "r²SCAN", "program": "our DFT code", "known_error": "In our tests on 74 crystals, 83 quadrupole couplings of various elements lay typically 10% from the measured ones, and within 25% four times in five, though small ones can be far off."}, "notes": ["The gradients are for atoms at rest. Vzz is the tensor's principal value of largest size. A coupling is the size of eQVzz/h, for the isotope's tabulated quadrupole moment Q (Stone, IAEA, INDC(NDS)-0833, 2021).", "Spin–orbit coupling is left out, which can move the gradients at and beside Pb. In our tests it moved some heavy elements' by next to nothing, and Bi's in Bi₂Se₃ by over half.", "The gradient at Pd is what is left of large parts that cancel. In our repeats of gradients over 0.3 × 10²¹ V/m² that passed our other checks, our DFT code's and VASP's sizes differed by over a quarter at 3 of 36 sites of Pd and 12 of 55 of Pt.", "We haven't compared a gradient at Pb with measurement, so the known error doesn't cover it.", "In our tests on five metals of lanthanides with 4f in the core, each relaxed in both codes, our DFT code's and VASP's gradients at atoms other than the lanthanide and Pt differed by up to a quarter, and small ones and their asymmetries by more.", "Any hyperfine field from the 4f moments of Er is left out.", "The remaining notes are on the crystal's structure and ground state.", "Er is calculated as trivalent, with its 4f electrons held in the core, so their moment and levels are left out. Its PAW file is pslibrary's, regenerated with an added f projector that was set by agreement with VASP.", "The ground state's values with spin–orbit coupling are our DFT code's without it, plus the changes that VASP finds in r²SCAN, since our DFT code can't add it with our PAW files that hold 4f electrons in the core."], "caution": "Some of these results are doubtful; see the notes after them.", "structure": {"cell": {"a": 7.789, "c": 3.572}, "sites": [["Er", "4g", 0.1714, 0.6714, 0], ["Pd", "4h", 0.3744, 0.8744, 0.5], ["Pb", "2b", 0, 0, 0.5]], "relaxed_in": "r²SCAN", "starting_structure": "a measured one from the Crystallography Open Database"}, "values": {"sites": {"Er": {"Vzz_1e21_V_per_m2": null}, "Pd": {"Vzz_1e21_V_per_m2": 11.0, "asymmetry": 0.37, "Vzz_axis": "along c", "isotope": "105Pd", "quadrupole_coupling_size_MHz": 175, "highest_NQR_line_MHz": 51.3}, "Pb": {"Vzz_1e21_V_per_m2": 19.9, "asymmetry": 0.0}}}, "ground_state": {"method": "r²SCAN", "program": "our DFT code", "energy_above_hull_meV_per_atom": 0, "magnetic_order_without_4f_moments": "none"}, "notes_on_the_results": {"notes": ["In 10²¹ V/m², Vzz comes out as +13.0 (asymmetry 0.59) at Er. That isn't given as a value, since the 4f electrons are frozen as a round shell, which leaves out their own gradient.", "By Löwdin's projections, Pd's d orbitals hold 9.32 electrons, and dxy + dx²−y² − (dxz + dyz)/2 − dz² is +0.01, with z along the axis of Vzz. These counts move charge from anions to cations, so they compare only between sites with like neighbours, and to about 0.03 electron. A positive imbalance makes Vzz more positive, but uneven p orbitals, which aren't counted, often outweigh it.", "At Pb, a coarser mesh of k-points may change the gradient by up to a quarter, or by 0.04 × 10²¹ V/m² where it is small."]}, "run_times": {"this_property": ["Our DFT code, r²SCAN single point with electric field gradients, 2 runs (10 atoms): 13 s (882 k-points) and 21 s (1,944 k-points) on 16 vCPUs (AMD EPYC).", "Our DFT code, r²SCAN single point (10 atoms, 400 k-points): 32 s on 4 vCPUs (AMD EPYC).", "Together these used 11 vCPU-minutes."]}}